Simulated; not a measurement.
{"formula": "Fr4KF5", "space_group": "I4/m", "property": "refractive index and optical absorption", "method": {"name": "r²SCAN by independent particles, moved to HSE06's gap, without excitons, local fields, phonons or spin–orbit coupling", "program": "dft", "known_error": "In our tests on 54 crystals with direct gaps over 1.2 eV, it missed the refractive index measured below the gap by 3% on average, while Abbe numbers were about a quarter too high, and absorption near the edge was often only half the measured."}, "notes": ["The onsets rest on HSE06's gap, which is too narrow in such halides, and leave out excitons, which lower a real edge and so take back part of that error. In our tests on five, that gap lay from 1.5 eV under the measured edge of absorption to 0.3 above it.", "The remaining notes are on the crystal's structure and ground state.", "Nearly all the compounds of Fr from which the hull is built are copies of like elements' compounds, so a missing competing phase is likelier than usual.", "The gap of a halide in r²SCAN is typically 25 to 35% too narrow, by our tests.", "With spin–orbit coupling a gap in r²SCAN is usually too narrow, so it needn't be nearer the real one than the gap without."], "caution": "Some of these results are doubtful; see the notes after them.", "structure": {"cell": {"a": 9.494, "c": 6.035}, "sites": [["Fr", "8h", 0.2015, 0.4024, 0], ["K", "2a", 0, 0, 0], ["F", "2b", 0, 0, 0.5], ["F", "8h", 0.0921, 0.7298, 0]], "relaxed_in": "r²SCAN", "starting_structure": "a guess, made by putting other elements into another crystal's structure, with its cell estimated from like compounds, by learned potentials and a fit to DFT's volumes"}, "values": {"refractive_index_at_long_wavelengths": 1.56, "electronic_permittivity": 2.45, "refractive_index_at_589_nm": 1.58, "birefringence_at_long_wavelengths": 0.0, "birefringence_at_589_nm": 0.0, "abbe_number": 70, "onset_of_direct_absorption_at_1_per_μm_eV": 6.73, "onset_above_band_gap_eV": 0.34, "onset_of_direct_absorption_at_10_per_μm_eV": 7.79, "direct_absorption_at_589_nm_per_μm": 0, "efficiency_of_an_ideal_solar_cell_0.5_μm_thick_by_direct_absorption_percent": 0.0}, "ground_state": {"method": "r²SCAN", "program": "dft", "energy_above_hull_meV_per_atom": 22, "magnetic_order": "none"}, "notes_on_the_results": {"notes": ["Every transition is moved up by 1.06 eV, which makes the least direct gap 6.48 eV, as in HSE06. The band gap in HSE06 is 6.39 eV, and without phonons nothing is absorbed between the two.", "The transition across r²SCAN's least direct gap, at Γ, is forbidden or nearly so: its Kane energy 2|p|²/m is under 0.01 eV. The first transition at that point whose mean Kane energy is 1 eV or more lies 0.19 eV higher.", "The polarisations' onsets lie close together: their spread, from where one reaches 1 per μm to where all do, is 0.05 eV.", "Spin–orbit coupling, which is left out, narrows the least direct gap by 0.23 eV, and may move the onsets by as much."]}, "run_times": {"this_property": ["HSE06 single point with band energies (10 atoms, 3×3×3 k-mesh, bands at 4 k-points): 18 s on 16 vCPUs (Intel Xeon).", "r²SCAN single point with independent-particle optics, 2 runs (10 atoms, 81 k-points): 21 s (1 k-point for the optics, 28 empty bands) and 4.2 min (49 empty bands, k·p interpolation between the k-points) on 4 vCPUs (Intel Xeon).", "Together these used 23 vCPU-minutes."]}}